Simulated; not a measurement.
{"formula": "YScZn2Sn2", "space_group": "P6_3/mmc", "property": "optical response and colour of a metal", "method": {"name": "r²SCAN", "program": "dft", "known_error": "In our tests on 21 metals, its reflectance near 633 nm missed the measured one by 4 percentage points in the median, but by 19 to 28 in copper, TiN and AuAl₂, and in an earlier test by 38 in VN."}, "notes": ["The spectrum is that of independent particles, without local fields or spin–orbit coupling. The free electrons' damping isn't calculated, but taken as 0.1 eV. The transitions between bands are smeared by 0.1 eV, and their lifetimes, which would smooth peaks and dips, are left out.", "A reflectance is a flat surface's at normal incidence, and the colour is that of its mirror reflection in daylight. They and ε are means over polarisations. The film is free-standing and has that mean ε, and the sunlight is AM1.5G. The sphere is far smaller than the wavelength, and a value for a range is a mean over photon energy. The dip is the lowest clear local minimum from 390 to 750 nm, and its place is only rough.", "The lowest plasmon is taken as the first energy at which ε₁ rises through zero with an ε₂ under 2, or under 5 if that zero is sharp. The strongest peak of energy loss can lie far higher. Over 8 eV ε₁ often grazes zero, so the plasmon can be many eV wide, and another zero could have counted. Its energy hasn't been tested against measurement."], "values": {"unscreened_plasma_energy_of_free_electrons_eV": 2.31, "least_unscreened_plasma_energy_over_polarisations_eV": 1.76, "polarisation_of_plasmon_and_onset": "across c", "lowest_plasmon_eV": 13.73, "interband_onset_eV": null, "reflectance_percent": {"450 nm": 48, "550 nm": 52, "633 nm": 56, "650 nm": 56}, "permittivity_at_633_nm": {"ε1": 2.4, "ε2": 24}, "dip_in_reflectance": {"wavelength_nm": 410, "reflectance_percent": 45}, "interband_ε2": {"0.5 eV": 6.5, "0.75 eV": 16, "1 eV": 25, "1.25 eV": 26, "1.5 eV": 29, "2 eV": 23, "3 eV": 14, "5 eV": 9.7}, "colour_CIELAB": {"L*": 77, "a*": 1, "b*": 4, "C*": 4}, "sunlight_absorbed_by_an_opaque_piece_percent": 47, "daylight_through_a_10_nm_film_percent": 22, "width_of_hyperbolic_range_eV": 0.0, "absorption_of_a_small_sphere_in_water_um2_per_um3": {"400 to 700 nm": 13, "700 to 1350 nm": 3.2}, "mean_interband_ε2_from_800_to_2500_nm": 22}, "structure": {"cell": {"a": 4.387, "c": 15.775}, "sites": [["Y", "2a", 0, 0, 0], ["Sc", "2b", 0, 0, 0.25], ["Zn", "4f", "1/3", "2/3", 0.1672], ["Sn", "4f", "1/3", "2/3", 0.6179]], "relaxed_in": "r²SCAN", "starting_structure": "a calculated one from the Open Quantum Materials Database"}, "ground_state": {"method": "r²SCAN", "program": "dft", "energy_above_hull_meV_per_atom": 0, "magnetic_order": "none"}, "notes_on_the_results": {"notes": ["The free electrons' plasma energy is 2.31 eV (2.5 across c and 1.8 along c). The plasmon is given for light polarised across c, where the crystal conducts best. That polarisation's ε₁ first rises through zero at 0.43 eV, but with an ε₂ of 12 that is too damped to count as a plasmon. The lowest zero that is sharp, or has little loss, is the plasmon at 13.73 eV.", "Up to 8 eV, the mean ε₂ of the transitions between bands has local peaks of 31 at 1.6 eV and 18 at 3.6 eV. For light polarised across c, the ε₂ of the transitions between bands is already over 1 at 0.3 eV, the lowest energy that is looked at, so no onset is given. A clear window, in which it stays under 1 just above the plasmon, is looked for only where the plasmon lies under 5 eV.", "At 633 nm, by axis, ε is 7.0 + 23i across c and −6.7 + 26i along c. Depending on the polarisation, it reflects 52% across c and 63% along c, a contrast of 11 points.", "The absorption of a small sphere of it in water has no strong, clear peak between 0.5 and 5 eV, but rises to 53 μm² per μm³ by 5 eV. The sphere's plasmon needs ε₁ near −3.5 and a small ε₂.", "From 1.78 eV to 2.37 eV, ε₁ is negative for one polarisation and positive for another, and that is the widest of several such stretches. But to count as hyperbolic it has to be larger in size than ε₂ in both, and no such range is 0.05 eV wide. Within that stretch it comes nearest at 2.04 eV, where ε is 7.1 + 22i across c and −6.4 + 21i along c."]}, "run_times": {"this_property": ["r²SCAN single point with independent-particle optics (12 atoms, 300 k-points, 170 bands, k·p interpolation between the k-points): 1.8 min on 4 vCPUs (AMD EPYC)."]}}